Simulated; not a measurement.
{"formula": "Fr3O4At", "space_group": "Imm2", "property": "spin–orbit splittings at the band edges", "method": {"name": "r²SCAN with spin–orbit coupling", "program": "dft", "known_error": "In our tests on 11 semiconductors with no atom heavier than tellurium, r²SCAN's split-off energies were typically 5% under the measured ones (in Carrier and Wei, arXiv:cond-mat/0403409), while its gaps are usually too narrow, and its spin splittings have had only one test against measurement (Sakano et al., arXiv:1205.3005)."}, "notes": ["The bands, and so the gap, were made self-consistent with spin–orbit coupling, with no atom moved.", "Coordinates of k are in the reciprocal axes of the conventional cell.", "The remaining notes are on the crystal's structure and ground state.", "Nearly all the compounds of At and Fr from which the hull is built are copies of like elements' compounds, so a missing competing phase is likelier than usual.", "Spin–orbit coupling, left out unless a result names it, is strong in At. In our r²SCAN tests it raised four astatides' formation energies by 0.2 eV per At atom, lowered KAtF₄'s by as much, and narrowed the astatides' gaps by up to 0.9 eV.", "The gap in r²SCAN+rVV10 is typically 20 to 30% too narrow, by our tests.", "With spin–orbit coupling a gap in r²SCAN+rVV10 is usually too narrow, so it needn't be nearer the real one than the gap without."], "structure": {"cell": {"a": 6.562, "b": 10.125, "c": 6.416}, "sites": [["Fr", "2a", 0, 0, 0], ["Fr", "4d", 0, 0.2488, 0.4747], ["O", "4c", 0.2716, 0, 0.6675], ["O", "4d", 0, 0.297, 0.9499], ["At", "2b", 0, 0.5, 0.9744]], "relaxed_in": "r²SCAN+rVV10", "starting_structure": "a guess, made by putting other elements into another crystal's structure, with its cell estimated from like compounds, by learned potentials and a fit to DFT's volumes"}, "values": {"r²SCAN_gap_without_the_coupling_eV": 2.28, "r²SCAN_gap_with_the_coupling_eV": 2.11, "valence_top_at": "near k = (0.46, 0.52, 0)", "conduction_bottom_at": "near k = (0.47, 0.01, 0)", "valence_spin_splitting_meV": 11, "valence_spin_splitting_coefficient_α_eV_Å": 0.29, "conduction_spin_splitting_meV": 88}, "ground_state": {"method": "r²SCAN+rVV10", "program": "dft", "energy_above_hull_meV_per_atom": 17, "magnetic_order": "none"}, "notes_on_the_results": {"notes": ["Without the coupling, neither edge is a threefold level that lies clear of the other bands, so no split-off energy is given.", "Spins at the valence edge: the band's two branches lie 11 meV apart. The edge lies 0.042 Å⁻¹ from the zone-boundary point k = (0.5, 0.5, 0), where time reversal makes them meet, and 3.0 meV higher than the band there. Near that point they part by 2αk, with a linear coefficient α of 0.29 eV Å roughly along [1 −3 0], 0.05 roughly along [1 0 0], and next to nothing at right angles to both. The edge's offset is partly in a direction with less splitting, and parts the levels only as 0.019 Å⁻¹ would at the largest α. The spins keep mostly to one axis, roughly along [3 −1 0]. Their component along it makes up 97% of their squared length, with each direction of k weighted by its splitting squared. The points that are equivalent to it, or nearly, have other axes, and over them all the share is 90%. Rashba's pattern makes up 57% of the spins' squared length, with the same weights.", "Spins at the conduction edge: the band's two branches lie 88 meV apart, with their spins along [0 1 0]. The edge is a valley away from the k-points at which time reversal makes them meet, so it has no linear coefficient. Of such points the band comes nearest to the edge at the zone-boundary point k = (0.5, 0.5, 0), 57 meV higher, near which its branches part by 2αk, with α of 0.39 eV Å along [3 −2 0] and next to nothing across it."]}, "run_times": {"this_property": ["r²SCAN single point, 2 runs (8 atoms): 19 s (48 k-points) and 42 s (180 k-points) on 4 vCPUs (Intel Xeon).", "r²SCAN single point with band energies, 3 runs (8 atoms, 48 k-points): from 23 s (bands at 11 k-points) to 56 s (bands at 78 k-points) on 4 vCPUs (Intel Xeon), summing to 2.0 min.", "r²SCAN+SOC single point with band energies (8 atoms, 48 k-points, with a search for the band edges over many further k-points): 4.5 min on 16 vCPUs (Intel Xeon).", "Together these used 84 vCPU-minutes."]}}